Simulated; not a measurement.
{"formula": "RbBiBe2Cl8", "space_group": "R-3", "property": "effective masses", "method": {"name": "r²SCAN+rVV10 without spin–orbit coupling or phonons, as the bare bands' conductivity masses, averaged over each edge's carriers at 300 K", "program": "The DFT code and BoltzTraP2 26.3.1"}, "notes": ["A carrier's mass is the harmonic mean over directions.", "The distance to the next band is the least at one k-point, among the states within 0.1 eV of the edge.", "Spin–orbit coupling on its heavy atoms can change the masses markedly.", "Coordinates of k are in the reciprocal axes of the conventional cell.", "The remaining notes are on the crystal's structure and ground state.", "Without spin–orbit coupling, the gap in r²SCAN+rVV10 of a compound of Pb, Bi or Po can be far wider than the real one, as it is in PbTe and Bi₂Te₃.", "With spin–orbit coupling a gap in r²SCAN+rVV10 is usually too narrow, so it needn't be nearer the real one than the gap without."], "caution": "Some of these results are doubtful; see the notes after them.", "structure": {"cell": {"a": 6.155, "c": 26.958}, "sites": [["Rb", "3a", 0, 0, 0], ["Bi", "3b", 0, 0, 0.5], ["Be", "6c", 0, 0, 0.2532], ["Cl", "6c", 0, 0, 0.3248], ["Cl", "18f", 0.0209, 0.3238, 0.774]], "relaxed_in": "r²SCAN+rVV10", "starting_structure": "a calculated one from the Alexandria database"}, "values": {"electron_mass_mₑ": 4.5, "electron_masses_by_direction_mₑ": {"in the ab plane": 3.4, "along c": 14}, "electron_density_of_states_mass_mₑ": 7.4, "effective_density_of_conduction_states_at_300_K_per_cm3": 5.1e+20, "conduction_bottom_at": "zone-boundary point k = (0.5, 0, 0.5)", "distance_to_the_next_conduction_band_eV": 0.0, "hole_mass_mₑ": 6.7, "hole_masses_by_direction_mₑ": {"in the ab plane": 7.3, "along c": 5.7}, "hole_density_of_states_mass_mₑ": 14, "effective_density_of_valence_states_at_300_K_per_cm3": 1.3e+21, "valence_top_at": "near k = (0.22, 0.32, 0.6)", "distance_to_the_next_valence_band_eV": 0.0}, "ground_state": {"method": "r²SCAN+rVV10", "program": "dft", "energy_above_hull_meV_per_atom": 25, "magnetic_order": "none"}, "notes_on_the_results": {"notes": ["HSE06 puts the valence top at zone-boundary point k = (0, 0.5, 1), so the holes' masses may differ from these."], "on_the_method": {"known_error": "We have no test on bands as narrow as its electrons' and holes', whose masses depend strongly on the functional, and whose real carriers often hop as small polarons."}}, "run_times": {"this_property": ["r²SCAN+rVV10 single point with band energies, 2 runs (12 atoms, 32 k-points): 9 s (bands at 1 k-point) and 21 s (bands at 35 k-points) on 4 vCPUs (Intel Xeon).", "r²SCAN+rVV10 single point with band energies, 4 runs (12 atoms, 32 k-points): from 12 s (bands at 267 k-points) to 20 s (bands at 320 k-points) on 16 vCPUs (Intel Xeon), summing to 56 s.", "BoltzTraP2, band interpolation and Boltzmann transport (12 atoms, 6 bands, 361 irreducible k-points): 7 s on 4 vCPUs (Intel Xeon).", "Together these used 17 vCPU-minutes."]}}